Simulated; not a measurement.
{"formula": "Co3B7O13I", "space_group": "R3c", "property": "magnetic ordering temperature, exchange couplings and magnons", "method": {"name": "r²SCAN+U (U = 2.3 eV on Co) fit to collinear orders' energies, with a classical Monte Carlo", "program": "The DFT code and UppASD 6.0.2", "known_error": "On oxides and fluorides with a U it was mostly too low, and came within a quarter of the measured ordering temperature for 7 of 9 in our first test but only 1 of 11 in a second, where it gave 0.1 to 2 times the measured one, and it was far too high for a ferromagnetic iodide."}, "notes": ["These values belong to the calculated collinear order, which may well not be the real one, and another order would have others.", "The couplings are from the energies of collinear orders, with the relaxed crystal held. 13 runs were made, in cells of up to 96 atoms. The k-meshes have 12 to 27 points.", "The Curie–Weiss temperature is much rougher than an ordering temperature, and can have the wrong sign where couplings compete.", "A coupling's neighbours are the number of such pairs that an atom of its first site has, on average.", "With the same couplings, quantum spins S would have mean-field and Curie–Weiss temperatures (S + 1)/S times as large as these classical ones.", "With a U the couplings and magnons may still be too strong. Classical spins order too low, which can hide that in the temperature.", "The values leave out spin–orbit coupling.", "The remaining notes are on the crystal's structure and ground state.", "In our tests on oxides, the gap in r²SCAN with a U missed measured ones by 0.5 eV on average, and was about as often too wide as too narrow.", "With spin–orbit coupling a gap in r²SCAN+U is usually too narrow, so it needn't be nearer the real one than the gap without.", "r²SCAN+U can choose the wrong magnetic order, or give one to a crystal that really has none.", "With a U, an order of the d orbitals can distort a crystal far more than it really does."], "caution": "Some of these results are doubtful; see the notes after them.", "structure": {"cell": {"a": 8.583, "c": 21.198}, "sites": [["Co", "18b", 0.0236, 0.5106, 0], ["B", "6a", 0, 0, 0.1014], ["B", "18b", 0.0026, 0.501, 0.2528], ["B", "18b", 0.1015, 0.2042, 0.4754], ["O", "6a", 0, 0, 0.4932], ["O", "18b", 0.0008, 0.1601, 0.6059], ["O", "18b", 0.0225, 0.2188, 0.9163], ["O", "18b", 0.0248, 0.4378, 0.6915], ["O", "18b", 0.0728, 0.3761, 0.134], ["I", "6a", 0, 0, 0.2573]], "relaxed_in": "r²SCAN+U (U = 2.3 eV on Co)", "starting_structure": "a measured one from the Crystallography Open Database"}, "values": {"neel_temperature_K": 15, "mean_field_temperature_K": 32, "curie_weiss_temperature_K": -36, "model_keeps_the_order": null, "magnon_bandwidth_meV": null, "mean_spins_with_what_they_induce_μB": {"Co": 3.0}, "chief_couplings": [{"pair": "Co–Co", "distance_Å": 3.99, "neighbours": 2, "spins": "67% opposed", "J_meV": -0.31}, {"pair": "Co–Co", "distance_Å": 4.33, "neighbours": 2, "spins": "33% opposed", "J_meV": -0.24}, {"pair": "Co–Co", "distance_Å": 6.09, "neighbours": 2, "spins": "opposed", "J_meV": -3.5}, {"pair": "Co–Co", "distance_Å": 6.09, "neighbours": 2, "spins": "opposed", "J_meV": -0.29}, {"pair": "Co–Co", "distance_Å": 6.09, "neighbours": 2, "spins": "opposed", "J_meV": -0.26}]}, "measured": ["Measured on Co3B7O13I (F-43c): Néel temperature 38 K."], "ground_state": {"method": "r²SCAN+U", "program": "dft", "energy_above_hull_meV_per_atom": 0, "magnetic_order": "antiferromagnetic"}, "notes_on_the_results": {"notes": ["They are fitted to E = −Σ J e·e over pairs of unit vectors, so a positive J favours parallel spins. There are 7 couplings, out to 6.1 Å, which take in those of longer bonds. Of the couplings, 2 are too small to tell from none, and taken as none. The fit misses the energies by 0.04 meV per spin, where those energies span 8.7 meV per spin.", "All of one atom's couplings add up to: Co +8.15 meV. In such a sum each counts as positive where it favours this order. In the model, parallel spins lie 8.7 meV per spin above this order, with the structure held.", "Cooled in UppASD, the model ends in a spiral or canted state, 0.02 meV per spin below this order. That gain is 0.4% of the cooled state's energy. In that state the Co–Co pairs at 3.99 Å that are parallel in this order have a mean cosine of −0.50, and the Co–Co pairs at 4.33 Å that are opposed in this order have a mean cosine of +0.45. The gain is under twice what the fit misses its own energies by, so it doesn't show which state is really lower.", "In a classical Monte Carlo (UppASD) the cooled state orders at 15 K, against 32 K in mean field. That state isn't the collinear order that was calculated, but is nearly level with it and has no net moment either, so its temperatures are taken for the crystal's.", "The remaining notes are on the crystal's structure and ground state.", "The crystal's relaxation began in space group F-43c with 48 atoms in the primitive cell, and didn't keep that symmetry.", "The ground state's band edges weren't searched for again with spin–orbit coupling, so its gap with that may be too wide."]}, "run_times": {"this_property": ["r²SCAN+U single point, 13 runs (spin-polarised): from 22 s (48 atoms, 3×3×3 k-mesh) to 82 s (96 atoms, 15 k-points) on 16 vCPUs (AMD EPYC), summing to 11 min.", "UppASD, classical Heisenberg Monte Carlo temperature scan with the model's ground state (6 spins and 30 couplings per cell, supercells of some thousands of spins): 36 s on 16 vCPUs (AMD EPYC).", "Together these used 3.2 vCPU-hours."]}}